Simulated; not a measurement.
{"formula": "BaCaCdAs2", "space_group": "Cmc2_1", "property": "effective masses", "method": {"name": "r²SCAN+rVV10 without spin–orbit coupling or phonons, as the bare bands' conductivity masses, averaged over each edge's carriers at 300 K", "program": "The DFT code and BoltzTraP2 26.3.1", "known_error": "In our tests against HSE06 with spin–orbit coupling, r²SCAN's mean masses were 8% off for the electrons of 12 semiconductors and 13% off for the holes of nine, which were mostly too light."}, "notes": ["A carrier's mass is the harmonic mean over directions.", "The distance to the next band is the least at one k-point, among the states within 0.1 eV of the edge.", "Coordinates of k are in the reciprocal axes of the conventional cell."], "caution": "The crystal's structure or ground state is in some doubt; see the notes after the results.", "values": {"electron_mass_mₑ": 0.36, "electron_masses_by_direction_mₑ": {"along a": 0.16, "along c": 0.82, "along b": 1.1}, "electron_density_of_states_mass_mₑ": 0.52, "effective_density_of_conduction_states_at_300_K_per_cm3": 9.5e+18, "conduction_bottom_at": "zone-boundary point k = (0, 1, 0)", "distance_to_the_next_conduction_band_eV": 0.18, "hole_mass_mₑ": 0.48, "hole_masses_by_direction_mₑ": {"along c": 0.32, "along a": 0.51, "along b": 0.88}, "hole_density_of_states_mass_mₑ": 0.65, "effective_density_of_valence_states_at_300_K_per_cm3": 1.3e+19, "valence_top_at": "Γ", "distance_to_the_next_valence_band_eV": 0.0}, "structure": {"cell": {"a": 4.441, "b": 17.772, "c": 7.095}, "sites": [["Ba", "4a", 0, 0.1981, 0], ["Ca", "4a", 0, 0.026, 0.3092], ["Cd", "4a", 0, 0.4051, 0.1398], ["As", "4a", 0, 0.1673, 0.5283], ["As", "4a", 0, 0.4442, 0.5208]], "relaxed_in": "r²SCAN+rVV10", "starting_structure": "a calculated one, made by putting other elements into a structure from the Materials Project or the Crystallography Open Database and relaxing it with the learned potential PET-OMat"}, "ground_state": {"method": "r²SCAN+rVV10", "program": "dft", "energy_above_hull_meV_per_atom": 0, "magnetic_order": "none"}, "notes_on_the_results": {"notes": ["The remaining notes are on the crystal's structure and ground state.", "At its size, the gap in r²SCAN+rVV10 is typically 20 to 40% too narrow, by our tests, and can be under half the real one."]}, "run_times": {"this_property": ["r²SCAN+rVV10 single point with band energies, 2 runs (10 atoms, 36 k-points): 15 s (bands at 1 k-point) and 26 s (bands at 42 k-points) on 4 vCPUs (Intel Xeon).", "r²SCAN+rVV10 single point with band energies, 5 runs (10 atoms, 36 k-points): from 14 s (bands at 143 k-points) to 21 s (bands at 320 k-points) on 16 vCPUs, summing to 82 s.", "BoltzTraP2, band interpolation and Boltzmann transport (10 atoms, 5 bands, 653 irreducible k-points): 16 s on 4 vCPUs (AMD EPYC).", "Together these used 26 vCPU-minutes."]}}